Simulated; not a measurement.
{"formula": "C20H32Ag2N6O6P2", "space_group": "P-1", "property": "spin–orbit splittings at the band edges", "method": {"name": "r²SCAN with spin–orbit coupling", "program": "dft", "known_error": "In our tests on 11 semiconductors with no atom heavier than tellurium, r²SCAN's split-off energies were typically 5% under the measured ones (in Carrier and Wei, arXiv:cond-mat/0403409), while its gaps are usually too narrow, and its spin splittings have had only one test against measurement (Sakano et al., arXiv:1205.3005)."}, "notes": ["The bands, and so the gap, were made self-consistent with spin–orbit coupling, with no atom moved.", "The crystal has an inversion, which with time reversal keeps every level twofold, so no band's spins are split.", "Coordinates of k are in the reciprocal axes of the conventional cell.", "The remaining notes are on the crystal's structure and ground state.", "r²SCAN+rVV10 puts Cu's and Ag's filled d levels too high, so such a compound's gap is typically 0.6 to 1.1 eV too narrow, and can close."], "values": {"r²SCAN_gap_without_the_coupling_eV": 2.6, "r²SCAN_gap_with_the_coupling_eV": 2.6, "valence_top_at": "zone-boundary point k = (0, 0.5, 0)", "conduction_bottom_at": "zone-boundary point k = (0, 0.5, −0.5)", "valence_spin_splitting_meV": 0, "valence_spin_splitting_coefficient_α_eV_Å": 0, "conduction_spin_splitting_meV": 0, "conduction_spin_splitting_coefficient_α_eV_Å": 0}, "structure": {"cell": {"a": 6.958, "b": 9.715, "c": 10.101, "alpha": 95.13, "beta": 108.65, "gamma": 107.25}, "sites": [["Ag", "2i", 0.0375, 0.4082, 0.3537], ["C", "2i", 0.0518, 0.8791, 0.4566], ["C", "2i", 0.1096, 0.7496, 0.412], ["C", "2i", 0.1601, 0.1381, 0.5557], ["C", "2i", 0.172, 0.1359, 0.1724], ["C", "2i", 0.2113, 0.0184, 0.5125], ["C", "2i", 0.2666, 0.4055, 0.0866], ["C", "2i", 0.3089, 0.1867, 0.982], ["C", "2i", 0.3799, 0.6114, 0.872], ["C", "2i", 0.458, 0.8413, 0.7966], ["C", "2i", 0.464, 0.6271, 0.6556], ["P", "2i", 0.2446, 0.3334, 0.2466], ["O", "2i", 0.0112, 0.3762, 0.5828], ["O", "2i", 0.2516, 0.803, 0.1022], ["O", "2i", 0.2696, 0.7713, 0.3756], ["N", "2i", 0.3174, 0.1093, 0.1025], ["N", "2i", 0.36, 0.6808, 0.7456], ["N", "2i", 0.3991, 0.3462, 0.0276], ["H", "2i", 0.007, 0.0963, 0.0942], ["H", "2i", 0.1037, 0.3755, 0.0068], ["H", "2i", 0.1406, 0.1551, 0.9106], ["H", "2i", 0.1763, 0.0743, 0.2583], ["H", "2i", 0.2644, 0.7956, 0.2003], ["H", "2i", 0.2689, 0.906, 0.0971], ["H", "2i", 0.2854, 0.2454, 0.6003], ["H", "2i", 0.2861, 0.6473, 0.9272], ["H", "2i", 0.3394, 0.5256, 0.1164], ["H", "2i", 0.3141, 0.4922, 0.8354], ["H", "2i", 0.3767, 0.0337, 0.5232], ["H", "2i", 0.3621, 0.8756, 0.8514], ["H", "2i", 0.4036, 0.1532, 0.9259], ["H", "2i", 0.3829, 0.5082, 0.6186], ["H", "2i", 0.4419, 0.6774, 0.5616], ["H", "2i", 0.4524, 0.8946, 0.7053]], "relaxed_in": "r²SCAN+rVV10", "starting_structure": "a measured one from the Crystallography Open Database"}, "ground_state": {"method": "r²SCAN+rVV10", "program": "dft", "energy_above_hull_meV_per_atom": 270, "magnetic_order": "none"}, "notes_on_the_results": {"notes": ["Without the coupling, neither edge is a threefold level that lies clear of the other bands, so no split-off energy is given."]}, "run_times": {"this_property": ["r²SCAN single point, 2 runs (68 atoms): 13 s (18 k-points) and 28 s (72 k-points) on 16 vCPUs (AMD EPYC).", "r²SCAN single point with band energies, 2 runs (68 atoms, 18 k-points): 12 s (bands at 14 k-points) and 38 s (bands at 78 k-points) on 16 vCPUs (AMD EPYC).", "r²SCAN+SOC single point with band energies (68 atoms, 18 k-points, with a search for the band edges over many further k-points): 39 s on 16 vCPUs (AMD EPYC).", "Together these used 35 vCPU-minutes."]}}